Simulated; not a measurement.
{"step": "H in a bond of the channel → H on the interface's O, in a cell of charge +1", "site": "one of the stack's own O atoms", "place": "1.3 Å into the amorphous SiO₂ from interface 4, the lower (001) face of Si under SiO₂", "stack": "HfO₂/SiO₂ on Si(001)", "series": ["a proton that crosses the interface in a stack of HfO₂/SiO₂ on Si(001)"], "model": "The clean cell has 289 atoms and is 10.9 × 10.9 Å in the plane. It repeats 16 Å of Si, 6 Å of amorphous SiO₂, 10 Å of amorphous HfO₂ and 6 Å of amorphous SiO₂, with no vacuum. The cell is a periodic stack of 16 Å of Si(001), at its own r²SCAN lattice in the plane, and 10 Å of amorphous HfO₂, of about 9.5 g/cm³, with 6 Å of amorphous SiO₂ between them on each side. The channel's two faces have 24 Si–O and 4 Si–H bonds, and 2 Si–Si between their own atoms. The film has just enough oxygen to close every shell. The learned potentials NEP89 and PET-MAD melted the film and cooled it over about 160 ps, with restraints that kept the faces' chosen bonds, the layers and a small dipole, and kept it from crystallising. It was chosen from several such quenches for a clean gap and a weak field in the channel, in r²SCAN. r²SCAN made and undid 24 defects in it, to let it settle, and relaxed its atoms and its period. A real interface has many local structures, and this is only one model.", "method": "Plane-wave PAW DFT in our DFT code, with waves that fade out about a cutoff of 510 eV and end at 561, the one k-point (¼, ¼, ¼) and 0.01 eV of Gaussian smearing. A model of springs sketched routes for this step, with its possible partners and the sides from which they meet. A learned potential followed those, and proposed 2 routes. The meta-GGA r²SCAN took a single point at each one's top, and relaxed the ends of each, with all atoms free in a fixed lattice. It ran a climbing-image nudged elastic band of five inner images on 2 of them, and the one with about the lowest top is given, with a preference for the named bonds and for low ends. The screened hybrid HSE06 then relaxed that route's ends and band again. The values in the double range-separated hybrid HISS are single points on HSE06's structures. A charge's periodic images are removed by this study's own solution of Komsa and Pasquarello's model for layered dielectrics. A band edge is the bulk's in the same functional, lined up by the potential in its layer. Every functional's start, top and end were solved with a search for lower electronic states. This is one step at one site of one model, and another mechanism can be lower. The energies have no vibrations, tunnelling or temperature.", "known_errors": "Against 10 measured activation energies of H₂'s reaction with dangling bonds and of the H's loss, with zero-point terms, HSE06 was 0.35 eV off on average (16% of their size). That missed our marks, but beat predicting no change between like cases. The others' mean misses were: HISS 0.36 eV (17%), r²SCAN 0.39 eV (18%). At the Si and Ge of a channel, its barriers counted from H₂ in the gas were on average 0.33 eV too low (21%), and its energies to free an H atom 0.48 eV too high (18%). Some of the measured barriers count from H₂ dissolved in the oxide, which could move that first error by 0.1 eV (6%) either way. Those are all in Si, SiGe, SiC or SiO₂, and no other material's, passivant's or step's energy was checked. In 162 cases drawn at random, a wider search from another seed found a top over 0.1 eV lower in r²SCAN for 11, by up to 1.05 eV (65% of its barrier). In 124 cases, VASP's r²SCAN barrier on the same structures differed by 0.01 eV on average (0.9%).", "conventions": "The reaction energy is the end's less the start's. Each is this route's own local minimum, with the reactants or the products side by side, and their lowest form can lie well under it. Atoms keep their numbers in the clean stack, but for added ones and the site's own H, which follow those, and z runs across the layers. Each near atom is given in one periodic image, so a bond may cross the cell's edge. An IAO charge is an atom's charge in our DFT code's intrinsic atomic orbitals. This thin cell's gap is wider than the bulk's, so it can hold a carrier on atoms that it would leave in a thick layer.", "bonds_in_HSE06": {"broken": ["Si2–H290", "Si13–H290"], "formed": ["Si2–Si13", "O112–H290"]}, "barrier_eV": {"HSE06": 1.95, "HISS": 2.17, "r²SCAN": 1.94}, "reverse_barrier_eV": {"HSE06": 1.7, "HISS": 1.87, "r²SCAN": 1.58}, "reaction_energy_eV": {"HSE06": 0.25, "HISS": 0.3, "r²SCAN": 0.36}, "agreement_of_the_functionals": {"spread_of_the_barrier": "0.23 eV, or 12% of HSE06's barrier", "all_give_the_reaction_energy_one_sign": true}, "paths": {"HSE06": {"distance_along_it_angstrom": [0.0, 0.88, 1.83, 2.49, 3.25, 3.81, 4.51], "uncorrected_energy_eV": [0.0, 0.18, 1.93, 0.93, 0.49, 0.28, 0.2], "lengths_angstrom": {"Si2–Si13": [3.11, 2.94, 2.48, 2.36, 2.35, 2.35, 2.36], "Si2–H290": [1.66, 1.68, 1.73, 2.13, 2.35, 2.43, 2.48], "Si13–H290": [1.62, 1.6, 2.05, 2.73, 3.34, 3.71, 4.0], "O112–H290": [2.49, 2.26, 1.32, 0.97, 0.97, 0.98, 0.98]}}, "r²SCAN": {"distance_along_it_angstrom": [0.0, 0.89, 1.82, 2.5, 3.18, 3.88, 4.45], "uncorrected_energy_eV": [0.0, 0.22, 1.92, 0.99, 0.59, 0.35, 0.31], "lengths_angstrom": {"Si2–Si13": [3.12, 2.9, 2.47, 2.36, 2.35, 2.35, 2.36], "Si2–H290": [1.66, 1.68, 1.74, 2.16, 2.35, 2.46, 2.49], "Si13–H290": [1.62, 1.61, 2.09, 2.8, 3.35, 3.81, 4.0], "O112–H290": [2.5, 2.24, 1.32, 0.98, 0.97, 0.98, 0.98]}}}, "hydrogen's_vibrations_in_r²SCAN": {"moving_atoms_with_all_others_held": ["H290"], "harmonic_modes_per_cm": {"start": [614, 913, 1721], "top": ["1410i", 818, 1538], "end": [465, 1078, 3411]}, "zero_point_energy_to_add_eV": {"barrier": {"H": -0.055, "D": -0.039}, "reverse_barrier": {"H": -0.161, "D": -0.114}, "reaction_energy": {"H": 0.106, "D": 0.075}}}, "rates": {"about": "Estimates as (kT/h) exp(−barrier/kT), with any zero-point term above, and with no entropy or tunnelling. They are for atoms that already lie as at that end, so the supply of a reactant isn't in them. A barrier under 0.15 eV has none, nor has a path with no top between its ends, or an end that is held or that lies over a dip. The isotope ratio is from the harmonic partition functions of the modes above. An error of 0.1 eV is a factor of 18 at 125 °C, and of 6 at 400 °C.", "forward at 125 °C": {"log10_per_second": {"HSE06": -11.1, "HISS": -13.9, "r²SCAN": -10.9}, "spread_in_decades": 3.0, "rate_over_that_with_D_for_every_moving_H": 1.8}, "forward at 400 °C": {"log10_per_second": {"HSE06": -1.0, "HISS": -2.7, "r²SCAN": -1.0}, "spread_in_decades": 1.7, "rate_over_that_with_D_for_every_moving_H": 1.6}, "reverse at 125 °C": {"log10_per_second": {"HSE06": -6.6, "HISS": -8.7, "r²SCAN": -5.0}, "spread_in_decades": 3.7, "rate_over_that_with_D_for_every_moving_H": 4.4}, "reverse at 400 °C": {"log10_per_second": {"HSE06": 1.6, "HISS": 0.4, "r²SCAN": 2.5}, "spread_in_decades": 2.1, "rate_over_that_with_D_for_every_moving_H": 2.5}}, "electrons_in_HSE06": {"gap of Si, eV": 1.13, "start": {"iao_charges": {"H290": -0.16, "Si2": 1.28, "Si13": 0.15, "O112": -0.87}, "localised orbitals over the valence edge of Si": [{"eV": 1.09, "spin": "both", "filling": 0.0, "largest_shares": {"Si13": 0.12, "H290": 0.07, "Si2": 0.05, "Si5": 0.05}}]}, "top": {"iao_charges": {"H290": 0.27, "Si2": 1.08, "Si13": -0.15, "O112": -0.8}, "localised orbitals over the valence edge of Si": [{"eV": 1.1, "spin": "both", "filling": 0.0, "largest_shares": {"Si2": 0.09, "H290": 0.08, "Si5": 0.06, "Si13": 0.06}}]}, "end": {"iao_charges": {"H290": 0.44, "Si2": 0.94, "Si13": -0.12, "O112": -0.73}}}, "ends_in_HSE06": {"start": [{"atom": "H290", "bonds_angstrom": {"Si13": 1.619, "Si2": 1.659}, "bond_angles_degrees": [143.3]}, {"atom": "Si2", "bonds_angstrom": {"O109": 1.601, "O112": 1.62, "H290": 1.659, "Si12": 2.346}, "bond_angles_degrees": [98.9, 102.1, 103.1, 106.8, 108.3, 133.2]}, {"atom": "Si13", "bonds_angstrom": {"H290": 1.619, "Si21": 2.328, "Si5": 2.346, "Si18": 2.355}, "bond_angles_degrees": [95.5, 101.9, 104.3, 111.4, 114.9, 125.6]}, {"atom": "O112", "bonds_angstrom": {"Si2": 1.62, "Si228": 1.65}, "bond_angles_degrees": [124.6]}], "end": [{"atom": "H290", "bonds_angstrom": {"O112": 0.976}}, {"atom": "Si2", "bonds_angstrom": {"O109": 1.618, "O112": 1.883, "Si12": 2.349, "Si13": 2.36}, "bond_angles_degrees": [91.7, 108.0, 108.3, 110.7, 116.9, 118.7]}, {"atom": "Si13", "bonds_angstrom": {"Si5": 2.349, "Si21": 2.353, "Si2": 2.36, "Si18": 2.386}, "bond_angles_degrees": [96.6, 98.0, 108.3, 115.9, 119.4, 119.4]}, {"atom": "O112", "bonds_angstrom": {"H290": 0.976, "Si228": 1.755, "Si2": 1.883}, "bond_angles_degrees": [117.0, 118.5, 121.9]}]}, "near_atoms_in_HSE06_angstrom": {"start": {"H290": [-0.09, 0.09, 1.04], "O112": [-1.08, 0.83, -1.12], "Si2": [-1.53, 0.62, 0.42], "Si13": [0.57, -0.82, 2.21], "Si228": [-1.32, -0.27, -2.33], "O152": [-0.2, -1.43, -2.07], "O109": [-2.42, -0.71, 0.46], "Si5": [2.29, -1.68, 0.87], "O115": [1.71, -2.25, -0.54], "O117": [1.47, 2.91, -0.66], "O161": [2.41, -0.56, -2.33], "O194": [-2.93, -0.56, -2.31], "Si12": [-2.32, 2.08, 2.07], "Si21": [1.71, 0.7, 3.55], "O209": [-0.98, 0.22, -3.84], "Si6": [3.91, 0.14, 0.91], "Si18": [-1.07, -2.1, 3.32], "Si7": [1.91, 3.52, 0.79], "Si16": [3.02, 1.94, 2.1], "Si257": [2.1, 2.98, -2.16], "O223": [0.8, 2.77, -3.13], "Si1": [-3.7, -1.72, 0.72], "O113": [-3.49, 2.81, -0.73], "Si3": [-3.32, 3.64, 0.66], "Si17": [-3.74, 0.7, 3.39], "Si198": [-0.01, 2.87, -4.55], "Si30": [3.1, -0.76, 4.78], "Si29": [0.35, -3.43, 4.7]}, "top, those over 0.1 Å from the start": {"H290": [0.0, 0.0, 0.0], "O112": [-0.82, 0.54, -0.88], "Si2": [-1.5, 0.47, 0.73], "Si13": [0.37, -0.65, 1.91], "Si228": [-1.24, -0.39, -2.26], "O152": [-0.13, -1.57, -2.11], "O109": [-2.59, -0.67, 0.52], "O115": [1.81, -2.33, -0.58], "O194": [-2.86, -0.58, -2.19], "Si21": [1.6, 0.7, 3.44], "O209": [-0.94, 0.21, -3.74], "Si1": [-3.81, -1.75, 0.76], "Si30": [2.99, -0.72, 4.74]}, "end, those over 0.1 Å from the start": {"H290": [-0.33, 1.54, -1.22], "O112": [-0.95, 0.81, -1.03], "Si2": [-1.27, 0.39, 0.78], "Si13": [0.42, -0.69, 2.01]}}, "other_routes_in_r²SCAN": ["Its top lies 0.08 eV over the given one's."], "run_times": ["r²SCAN relaxation in our DFT code (289 atoms): 156 s on 16 vCPUs (AMD EPYC).", "r²SCAN single point with a search for lower states in our DFT code, 4 runs (289 to 290 atoms): 184 to 345 s each on 32 vCPUs (AMD EPYC).", "sketches of the reaction's routes from a model of springs: 4 s on 2 vCPUs (AMD EPYC).", "searches for saddles and their ends with a learned potential, and not DFT (290 atoms): 26 s on one shared H100.", "r²SCAN single point in our DFT code, 2 runs (290 atoms): 111 to 116 s each on 16 vCPUs (AMD EPYC).", "r²SCAN relaxation of a reaction's end in our DFT code, 4 runs (290 atoms): 197 to 338 s each on 16 vCPUs (AMD EPYC).", "r²SCAN elastic band in our DFT code, 2 runs (290 atoms): 883 to 924 s each on 32 vCPUs (AMD EPYC).", "HSE06 relaxation in our DFT code (289 atoms): 481 s on 32 vCPUs (AMD EPYC).", "HSE06 single point with a search for lower states in our DFT code (289 atoms): 74 s on one H100.", "HSE06 relaxation of a reaction's end in our DFT code, 2 runs (290 atoms): 18 to 22 s each on one H200.", "HSE06 elastic band in our DFT code (290 atoms): 136 s on one H200.", "HSE06 single point with a search for lower states in our DFT code, 3 runs (290 atoms): 69 to 72 s each on one H200.", "HISS single point with a search for lower states in our DFT code (290 atoms): 100 s on one H100.", "HISS single point with a search for lower states in our DFT code, 3 runs (289 to 290 atoms): 91 to 133 s each on one H200.", "r²SCAN displacements of hydrogen in our DFT code, 3 runs (290 atoms): 342 to 434 s each on 16 vCPUs (AMD EPYC)."]}